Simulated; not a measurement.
{"formula": "SrSiF6", "space_group": "R-3", "property": "relaxed structure and formation energy", "method": {"name": "r²SCAN", "program": "dft", "known_error": "On oxides and halides in our tests, it missed measured formation enthalpies by 0.07 eV per atom and volumes by 1% on average. Its competing phases and elements may have used any of our builds. Put on one zero, their energies agreed within 0.13 meV per atom in nine of ten, but about one magnetic run in fifty ended in another state."}, "notes": ["The hull is built from a list of measured and predicted phases of these elements, in the same method. Most of those were relaxed by a learned potential and then loosely by DFT, which in a few left the potential's cell as it was.", "The formation energy is relative to fcc Sr (ferromagnetic in r²SCAN, unlike the real metal; the moments lower that metal by about 8 meV per Sr atom), diamond Si and F₂ molecules.", "The gap of a halide in r²SCAN is typically 25 to 35% too narrow, by our tests."], "caution": "Some of these results are doubtful; see the notes after them.", "values": {"formation_energy_eV_per_atom": -3.778, "energy_above_hull_meV_per_atom": 31, "cohesive_energy_eV_per_atom": 5.25, "band_gap_eV": 8.49, "gap_is_direct": false, "least_direct_gap_eV": 8.68, "density_g_per_cm3": 3.48, "volume_Å3_per_atom": 13.71, "magnetic_order": "none", "dimensions_of_bonding": 3, "is_polar": false, "nearest_neighbours_Å": {"Si–F": 1.69, "Sr–F": 2.45}, "neighbours": {"Si": "6 F at 1.69 Å [SiF₆ octahedron]", "Sr": "6 F at 2.45 Å [SrF₆ octahedron]", "F": "1 Si at 1.69 Å and 1 Sr at 2.45 Å"}, "shortest_distances_of_other_pairs_Å": {"Si–Sr": 3.81}, "lowest_mixture_of_other_formulas": [{"formula": "SiF4", "space_group": "I-43m", "share_of_atoms": 0.625, "formation_energy_eV_per_atom": -3.381, "structure_is_from": "the Materials Project"}, {"formula": "SrF2", "space_group": "Fm-3m", "share_of_atoms": 0.375, "formation_energy_eV_per_atom": -4.24, "structure_is_from": "the Materials Project"}], "energy_above_that_mixture_meV_per_atom": -75}, "structure": {"cell": {"a": 5.164, "c": 14.247}, "sites": [["Si", "3a", 0, 0, 0], ["Sr", "3b", 0, 0, 0.5], ["F", "18f", -0.0807, 0.306, 0.2645]], "relaxed_in": "r²SCAN", "before_relaxation": {"source": "a guess, made by putting other elements into a known structure and scaling its cell", "space_group": "R-3", "cell": {"a": 5.295, "c": 14.079}, "sites": [["Si", "3a", 0, 0, 0], ["Sr", "3b", 0, 0, 0.5], ["F", "18f", 0.0143, 0.3657, 0.2467]]}}, "notes_on_the_results": {"notes": ["DFT reaches this structure both by itself and after a learned potential has taken the relaxation's first steps. No distortion of lower symmetry was looked for, except any that an order of spins or orbitals brings, so the crystal may be unstable against one.", "The crystal's relaxation moved far from the starting structure.", "Through its 6 F, Si shares corners with 6 Sr. Through its 6 F, Sr shares corners with 6 Si.", "The crystal lies 31 meV per atom above another structure of this formula, one built by analogy with a form of BaSiF₆, in space group R-3m. That structure has a formation energy of −3.809 eV per atom and 11.6 Å³ per atom, and is listed with 8 atoms in its primitive cell. On its own mesh of k-points, that structure's gap is 8.7 eV in r²SCAN.", "No moments survive from a start with parallel spins.", "The band gap is indirect, from the zone-boundary point k = (0.5, 0, 0.5) to Γ. The least direct gap lies at Γ. Here k is in the reciprocal axes of the conventional cell."]}, "run_times": {"relaxation_and_ground_state": ["The learned potential PET-MAD, first guess at the structure, which DFT may not use (8 atoms): 12 s on 4 vCPUs (Intel Xeon).", "r²SCAN single point, 3 runs (8 atoms): from 7 s (98 k-points, spin-polarised) to 8 s (7×7×7 k-mesh) on 4 vCPUs (AMD EPYC), summing to 23 s.", "r²SCAN relaxation, 2 runs (8 atoms): 9 s (98 k-points, 6 steps) and 10 s (4×4×4 k-mesh, 7 steps) on 4 vCPUs (AMD EPYC).", "r²SCAN single point with band energies, 3 runs (8 atoms, 98 k-points): from 5 s (bands at 15 k-points) to 8 s (bands at 91 k-points) on 4 vCPUs (AMD EPYC), summing to 19 s.", "Together these used 4.9 vCPU-minutes."]}}